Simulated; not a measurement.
{"formula": "AuSn2Sb2", "space_group": "Pbam", "property": "Mössbauer parameters", "of": {"nucleus": "197Au"}, "method": {"name": "r²SCAN+rVV10", "program": "dft", "known_error": "Those of linear gold(I) were 11 to 38% too small, and those of square-planar gold(III) up to 1.9 mm/s off, most of all where the measured one is near zero."}, "notes": ["Spin–orbit coupling is left out, which can move the gradients at and beside Au, Sn and Sb. In our tests it moved some heavy elements' by next to nothing, and Bi's in Bi₂Se₃ by over half.", "The line was fitted to shifts from −1.47 to +2.45 mm/s, so one outside that range may be further off."], "structure": {"cell": {"a": 5.904, "b": 11.233, "c": 3.922}, "sites": [["Au", "2a", 0, 0, 0], ["Sn", "4g", 0.1626, 0.3296, 0], ["Sb", "4h", 0.2374, 0.6231, 0.5]], "relaxed_in": "r²SCAN+rVV10", "starting_structure": "a calculated one from the Alexandria database"}, "values": {"sites": {"Au": {"isomer_shift_mm_per_s": null, "quadrupole_splitting_mm_per_s": -0.69, "Vzz_1e21_V_per_m2": -6.02, "asymmetry": 0.71, "Vzz_axis": "at 21° to its shortest bond (to Sn)"}}}, "ground_state": {"method": "r²SCAN+rVV10", "program": "dft", "energy_above_hull_meV_per_atom": 134, "magnetic_order": "none"}, "notes_on_the_results": {"notes": ["The parameters are for atoms at rest. Velocities are for the γ ray of 77.3 keV. The splitting has the sign of eQVzz, for the ground level's tabulated quadrupole moment Q of +547 mb (Stone, IAEA, INDC(NDS)-0833, 2021).", "At Au the isomer shift comes out as +3.28 mm/s.", "By Löwdin's projections in the DFT code, Au's d orbitals hold 9.59 electrons, and dxy + dx²−y² − (dxz + dyz)/2 − dz² is +0.03, with z along the axis of Vzz. These counts move charge from anions to cations, so they compare only between sites with like neighbours, and to about 0.03 electron. A positive imbalance makes Vzz more positive, but uneven p orbitals, which aren't counted, often outweigh it.", "The isomer shift is against a source in Pt, from the density at the nucleus by a straight line that is fitted to the measured shifts of 12 sites. It misses those by nearly a fifth of their range, so the shift isn't given as a value."]}, "run_times": {"this_property": ["r²SCAN+rVV10 single point with electric field gradients (10 atoms, 1,500 k-points): 6.0 min on 4 vCPUs (Intel Xeon).", "r²SCAN+rVV10 single point with electric field gradients on a coarser k-mesh as a check (10 atoms, 704 k-points): 2.4 min on 4 vCPUs (Intel Xeon).", "r²SCAN+rVV10 single point (10 atoms, 324 k-points): 22 s on 16 vCPUs (Intel Xeon).", "Together these used 39 vCPU-minutes."]}}